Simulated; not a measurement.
{"formula": "NbMnAs2", "space_group": "Pnma", "property": "electric field gradients and quadrupole couplings", "method": {"name": "r²SCAN", "program": "dft", "known_error": "In our tests on 74 crystals, none a known magnet or with a U, 83 quadrupole couplings lay typically 10% from the measured ones, but small ones can be far off, and in four salts with nearly degenerate d orbitals Fe's Mössbauer splittings were mostly 1.6 to 3 times too large."}, "notes": ["The gradients are for atoms at rest. Vzz is the tensor's principal value of largest size. A coupling is the size of eQVzz/h, for the isotope's tabulated quadrupole moment Q (Stone, IAEA, INDC(NDS)-0833, 2021). A site's number counts its element's sites in the structure's order.", "The gradients are those of the magnetic state, whose order, uneven filling of the orbitals or slight distortion can give a site a gradient or an asymmetry that the structure's symmetry forbids. Where it makes a site's atoms differ, the largest is given. An NQR line leaves out the hyperfine field of that order, which would split it.", "The remaining notes are on the crystal's structure and ground state.", "r²SCAN can give a metal moments that are too large, or that the real one lacks, and can choose the wrong order."], "caution": "Some of these results are doubtful; see the notes after them.", "values": {"sites": {"Nb": {"Vzz_1e21_V_per_m2": -3.9, "asymmetry": 0.23, "isotope": "93Nb", "quadrupole_coupling_size_MHz": 30.1, "highest_NQR_line_MHz": 5.0}, "Mn": {"Vzz_1e21_V_per_m2": -1.35, "asymmetry": 0.21, "isotope": "55Mn", "quadrupole_coupling_size_MHz": 10.8, "highest_NQR_line_MHz": 3.21}, "As1": {"Vzz_1e21_V_per_m2": 3.29, "asymmetry": 0.7, "Vzz_axis": "at 47° to its shortest bond (to Mn)", "isotope": "75As", "quadrupole_coupling_size_MHz": 24.7, "highest_NQR_line_MHz": 13.3}, "As2": {"Vzz_1e21_V_per_m2": 8.18, "asymmetry": 0.52, "Vzz_axis": "at 79° to its shortest bond (to Mn)", "isotope": "75As", "quadrupole_coupling_size_MHz": 61.5, "highest_NQR_line_MHz": 32.1}}}, "structure": {"cell": {"a": 5.952, "b": 3.526, "c": 12.722}, "sites": [["Nb", "4c", -0.0099, 0.25, 0.1689], ["Mn", "4c", 0.0125, 0.25, 0.4083], ["As", "4c", 0.1764, 0.25, 0.6976], ["As", "4c", 0.1996, 0.25, 0.9627]], "relaxed_in": "r²SCAN", "starting_structure": "a calculated one from the Alexandria database"}, "ground_state": {"method": "r²SCAN", "program": "dft", "energy_above_hull_meV_per_atom": 62, "magnetic_order": "antiferromagnetic"}, "notes_on_the_results": {"notes": ["By Löwdin's projections, As1's p orbital along the axis of Vzz holds 1.24 electrons, and the two across it 1.25 each on average; As2's p orbital along the axis of Vzz holds 1.21 electrons, and the two across it 1.29 each on average. These counts move charge from anions to cations, so they compare only between sites with like neighbours, and to about 0.03 electron. In our tests an imbalance of under 0.2 electron followed the gradient poorly.", "At Nb and Mn, a coarser mesh of k-points may change the gradient by up to a quarter, or by 0.04 × 10²¹ V/m² where it is small."]}, "run_times": {"this_property": ["r²SCAN single point with electric field gradients, 2 runs (16 atoms, spin-polarised): 75 s (330 k-points) and 3.0 min (720 k-points) on 16 vCPUs.", "r²SCAN single point (16 atoms, 336 k-points, spin-polarised): 1.7 min on 16 vCPUs (AMD EPYC).", "Together these used 94 vCPU-minutes."]}}